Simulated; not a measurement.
{"formula": "MnFeAl2", "space_group": "I4/mmm", "property": "electric field gradients and quadrupole couplings", "method": {"name": "r²SCAN", "program": "dft", "known_error": "In our tests on 74 crystals, none a known magnet or with a U, 83 quadrupole couplings lay typically 10% from the measured ones, but small ones can be far off, and in four salts with nearly degenerate d orbitals Fe's Mössbauer splittings were mostly 1.6 to 3 times too large."}, "notes": ["The gradients are for atoms at rest. Vzz is the tensor's principal value of largest size. A coupling is the size of eQVzz/h, for the isotope's tabulated quadrupole moment Q (Stone, IAEA, INDC(NDS)-0833, 2021).", "The gradients are those of the magnetic state, whose order, uneven filling of the orbitals or slight distortion can give a site a gradient or an asymmetry that the structure's symmetry forbids. Where it makes a site's atoms differ, the largest is given. An NQR line leaves out the hyperfine field of that order, which would split it.", "The remaining notes are on the crystal's structure and ground state.", "r²SCAN can give a metal moments that are too large, or that the real one lacks, and can choose the wrong order."], "caution": "Some of these results are doubtful; see the notes after them.", "structure": {"cell": {"a": 3.808, "c": 7.378}, "sites": [["Mn", "2a", 0, 0, 0], ["Fe", "2b", 0, 0, 0.5], ["Al", "4d", 0, 0.5, 0.25]], "relaxed_in": "r²SCAN", "starting_structure": "a calculated one from the Alexandria database"}, "values": {"sites": {"Mn": {"Vzz_1e21_V_per_m2": 5.26, "asymmetry": 0.0, "isotope": "55Mn", "quadrupole_coupling_size_MHz": 41.9, "highest_NQR_line_MHz": 12.6}, "Fe": {"Vzz_1e21_V_per_m2": 2.18, "asymmetry": 0.0}, "Al": {"Vzz_1e21_V_per_m2": -0.89, "asymmetry": 0.0, "Vzz_axis": "along c", "isotope": "27Al", "quadrupole_coupling_size_MHz": 3.16, "highest_NQR_line_MHz": 0.948}}}, "ground_state": {"method": "r²SCAN", "program": "dft", "energy_above_hull_meV_per_atom": 0, "magnetic_order": "antiferromagnetic"}, "notes_on_the_results": {"notes": ["By Löwdin's projections, Al's p orbital along the axis of Vzz holds 0.96 electrons, and the two across it 0.81 each on average. These counts move charge from anions to cations, so they compare only between sites with like neighbours, and to about 0.03 electron. In our tests an imbalance of under 0.2 electron followed the gradient poorly.", "At Mn and Fe, a coarser mesh of k-points may change the gradient by up to a quarter, or by 0.04 × 10²¹ V/m² where it is small.", "The remaining notes are on the crystal's structure and ground state.", "The crystal's relaxation began in space group Fm-3m with 4 atoms in the primitive cell, and didn't keep that symmetry.", "Against the structure on which the magnetic orders were first compared, the lowest one's relaxation strains the crystal by up to 18.7%."]}, "run_times": {"this_property": ["r²SCAN single point with electric field gradients, 2 runs (8 atoms, spin-polarised): 20 s (1,728 k-points) and 42 s (3,600 k-points) on 16 vCPUs.", "r²SCAN single point (8 atoms, 810 k-points, spin-polarised): 48 s on 4 vCPUs (AMD EPYC).", "Together these used 20 vCPU-minutes."]}}